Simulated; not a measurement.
{"material": "amorphous Al₂Si₂O₇ on GaN", "family": "amorphous insulators on GaN and silicon carbide", "design": {"channel": "GaN", "host": "Si", "guest": "Al", "share": 0.5, "nitrogen": 0}, "what": "one cell of amorphous Al₂Si₂O₇", "formula": "Al22O77Si22", "method": "Quenched from the melt with the learned potential PET-MAD, which also gave the vibrations, and relaxed with its cell in r²SCAN (our DFT code). The gap with vibrations is from one snapshot, so its difference from the gap at rest is noisy. A gap is at Γ. It passes over one filled level for every 20 anions, and up to as many empty ones that are spread over fewer than ten atoms. The optical permittivity is from r²SCAN in VASP.", "check_against_measurements": {"summary": "Barriers for holes were compared with 18 photoemission values from three groups, mostly of simple oxides on GaN. A change of insulator within one group's values was 0.63 eV off, against 1.03 eV for predicting no change, but among the metal oxides alone it was hardly better than predicting no change. Barriers for electrons failed the same check (1.6 eV off, no better than no change), and oxynitrides, the interface's own dipole and the other properties are unchecked.", "properties": {"barrier for holes": {"bar": "missed, with an error in a change of 0.63 eV, where 0.5 was allowed and predicting no change gives 1.03", "least_change_taken_as_resolved": "0.65 eV"}}, "failed": {"barrier for electrons": "an error in a change of 1.63 eV, against a bar of 0.50 and 1.60 for predicting no change"}}, "known_limit": "Against 12 measured cases on GaN and SiC, ten of this method's conduction edges were within about 0.8 eV, as often high as low. MgO's was about 3 eV too low, and that of an oxide of Al and Ti 1.5 eV too high. So a change in the barrier for electrons between insulators was no better than predicting none.", "caveats": ["By our own rule, a cell is partly crystallised if its cations' strongest Bragg peak is over half a perfect crystal's. Glassy ones have 0.15 to 0.4 of it, and some lie between.", "The hybrid's gaps of these glasses can miss those of real films by about 2 eV either way. Silica's is 9.9 eV against a measured 8.9 (Afanas'ev and Stesmans, 2000), and MgO's barriers on GaN are 2.3 eV for holes and 0.1 for electrons, against a measured 1.2 and 2.8 (Supardan and colleagues, 2019)."], "quench_ps": 13.8, "partly_crystallised": false, "density_g_cm3": 2.467, "optical_permittivity_zz": 2.344, "gap_ev": {"r2scan": 4.843, "hse06": 5.933, "dielectric_dependent_pbe0": 8.478, "dielectric_dependent_pbe0_with_vibrations": 8.279}, "cations": {"Al": {"anions_around": 4.273, "median_bond_angstrom": 1.786}, "Si": {"anions_around": 4.0, "median_bond_angstrom": 1.616}}, "largest_force_left_ev_angstrom": 0.04, "structure_from_learned_potential": {"lattice_angstrom": [[11.82, 0.0, 0.0], [0.0, 11.82, 0.0], [0.0, 0.0, 11.82]], "sites_fractional": [["O", 0.5412, 0.8563, 0.3006], ["O", 0.8917, 0.0952, 0.8851], ["O", 0.8248, 0.5154, 0.6546], ["Si", 0.5342, 0.7153, 0.6519], ["Si", 0.4477, 0.1425, 0.1877], ["Si", 0.9334, 0.0317, 0.531], ["Al", 0.5537, 0.871, 0.8037], ["O", 0.558, 0.4483, 0.403], ["O", 0.8703, 0.7032, 0.1879], ["O", 0.6935, 0.1548, 0.8081], ["Si", 0.2239, 0.2808, 0.1898], ["Al", 0.6981, 0.1703, 0.1159], ["O", 0.101, 0.691, 0.343], ["Si", 0.485, 0.5977, 0.065], ["O", 0.8732, 0.9201, 0.0195], ["O", 0.5126, 0.1347, 0.9264], ["Al", 0.0038, 0.2817, 0.7302], ["O", 0.2749, 0.4802, 0.7181], ["Al", 0.9195, 0.7762, 0.0697], ["O", 0.0241, 0.6846, 0.5484], ["O", 0.9513, 0.3828, 0.0303], ["Al", 0.8045, 0.3727, 0.651], ["Al", 0.4568, 0.5513, 0.4919], ["O", 0.8443, 0.0638, 0.4286], ["Al", 0.0064, 0.3557, 0.4704], ["O", 0.7775, 0.5167, 0.0142], ["Al", 0.1642, 0.7459, 0.227], ["O", 0.1705, 0.3079, 0.0705], ["O", 0.6813, 0.3338, 0.5796], ["O", 0.6321, 0.0606, 0.6459], ["O", 0.3077, 0.8103, 0.2605], ["O", 0.2224, 0.9715, 0.1073], ["Al", 0.5528, 0.1051, 0.7836], ["O", 0.5155, 0.4994, 0.1647], ["O", 0.0689, 0.9392, 0.9189], ["O", 0.5078, 0.7312, 0.7845], ["O", 0.958, 0.8962, 0.5438], ["Al", 0.1528, 0.103, 0.3931], ["O", 0.4705, 0.9871, 0.7732], ["O", 0.2693, 0.1304, 0.4815], ["O", 0.9693, 0.7141, 0.9438], ["O", 0.5075, 0.2347, 0.4553], ["Al", 0.2071, 0.4256, 0.4102], ["Si", 0.5744, 0.9658, 0.5635], ["Si", 0.3533, 0.4192, 0.6268], ["Si", 0.5673, 0.5327, 0.2876], ["O", 0.9666, 0.0047, 0.2559], ["Si", 0.6093, 0.3239, 0.4645], ["O", 0.6942, 0.579, 0.2746], ["O", 0.8586, 0.3058, 0.7819], ["O", 0.3682, 0.5814, 0.9934], ["O", 0.5715, 0.1958, 0.1843], ["Si", 0.0585, 0.7212, 0.8434], ["O", 0.3328, 0.2857, 0.6308], ["Si", 0.538, 0.0249, 0.0014], ["Al", 0.727, 0.8981, 0.969], ["Si", 0.7662, 0.6304, 0.6896], ["O", 0.8899, 0.6052, 0.3845], ["O", 0.3171, 0.4774, 0.4928], ["O", 0.7451, 0.6293, 0.8244], ["O", 0.068, 0.8156, 0.1279], ["O", 0.6763, 0.0419, 0.0416], ["O", 0.9321, 0.3083, 0.3558], ["Si", 0.9674, 0.0167, 0.9691], ["Al", 0.2085, 0.2167, 0.5912], ["O", 0.1113, 0.1937, 0.6941], ["O", 0.0209, 0.0943, 0.0653], ["O", 0.0352, 0.8103, 0.74], ["O", 0.1491, 0.1784, 0.2541], ["O", 0.1467, 0.307, 0.4817], ["O", 0.7137, 0.9214, 0.8174], ["Si", 0.7151, 0.6262, 0.9555], ["O", 0.2111, 0.6389, 0.1378], ["O", 0.8071, 0.1668, 0.2271], ["O", 0.8754, 0.0703, 0.6482], ["Si", 0.2376, 0.6181, 0.009], ["Al", 0.1537, 0.8724, 0.0164], ["O", 0.7582, 0.275, 0.015], ["O", 0.7429, 0.7698, 0.3627], ["Al", 0.4465, 0.7511, 0.2672], ["O", 0.4813, 0.46, 0.6126], ["O", 0.5791, 0.8486, 0.6353], ["O", 0.1686, 0.5122, 0.9527], ["O", 0.1755, 0.9819, 0.3117], ["O", 0.7395, 0.9628, 0.2577], ["Al", 0.0933, 0.0426, 0.1848], ["Al", 0.8032, 0.2143, 0.8823], ["O", 0.3983, 0.072, 0.3], ["Si", 0.0195, 0.6254, 0.4263], ["Al", 0.1578, 0.4913, 0.7985], ["Al", 0.4139, 0.1206, 0.4486], ["Al", 0.087, 0.3833, 0.9821], ["O", 0.454, 0.0025, 0.5204], ["O", 0.0459, 0.0975, 0.4915], ["O", 0.705, 0.2944, 0.3707], ["Si", 0.6664, 0.8809, 0.3437], ["Al", 0.3024, 0.9584, 0.2379], ["O", 0.1889, 0.7379, 0.9338], ["O", 0.4423, 0.6819, 0.5597], ["Si", 0.8232, 0.3989, 0.061], ["O", 0.9426, 0.3353, 0.5985], ["O", 0.2341, 0.3867, 0.2743], ["O", 0.5626, 0.8952, 0.9597], ["O", 0.0771, 0.3693, 0.8309], ["O", 0.8403, 0.7417, 0.6578], ["Al", 0.76, 0.0387, 0.7313], ["Si", 0.8017, 0.6653, 0.2971], ["O", 0.4754, 0.6225, 0.3467], ["O", 0.749, 0.7506, 0.007], ["O", 0.4781, 0.7138, 0.1313], ["Si", 0.8148, 0.2949, 0.295], ["O", 0.7951, 0.384, 0.1938], ["O", 0.6613, 0.9478, 0.4611], ["Si", 0.9657, 0.784, 0.6227], ["Si", 0.8459, 0.0412, 0.295], ["O", 0.07, 0.4936, 0.4364], ["O", 0.4496, 0.0273, 0.1075], ["O", 0.6456, 0.6393, 0.625], ["O", 0.584, 0.5955, 0.9731], ["O", 0.3515, 0.2334, 0.1627], ["O", 0.078, 0.6077, 0.7746]]}, "structure_after_r2scan": {"lattice_angstrom": [[11.642, -0.143, -0.257], [-0.143, 11.883, 0.276], [-0.257, 0.276, 11.901]], "sites_fractional": [["O", 0.5437, 0.8623, 0.3044], ["O", 0.8773, 0.0893, 0.8814], ["O", 0.8097, 0.5125, 0.6667], ["Si", 0.5227, 0.7158, 0.6542], ["Si", 0.4497, 0.1425, 0.1811], ["Si", 0.9367, 0.0306, 0.5384], ["Al", 0.5434, 0.8724, 0.7992], ["O", 0.5567, 0.4476, 0.4122], ["O", 0.8698, 0.6952, 0.1851], ["O", 0.6886, 0.1605, 0.7962], ["Si", 0.2287, 0.2808, 0.1947], ["Al", 0.7012, 0.1674, 0.112], ["O", 0.1053, 0.6994, 0.3475], ["Si", 0.487, 0.6019, 0.0752], ["O", 0.8674, 0.9142, 0.0208], ["O", 0.5073, 0.1304, 0.9097], ["Al", 0.0131, 0.286, 0.731], ["O", 0.2735, 0.4752, 0.7153], ["Al", 0.9136, 0.7683, 0.0635], ["O", 0.0278, 0.6868, 0.5507], ["O", 0.9538, 0.3836, 0.024], ["Al", 0.808, 0.372, 0.6509], ["Al", 0.4628, 0.5525, 0.5033], ["O", 0.8481, 0.0767, 0.4347], ["Al", 0.009, 0.363, 0.4728], ["O", 0.7793, 0.514, 0.999], ["Al", 0.1631, 0.742, 0.225], ["O", 0.1708, 0.3074, 0.0745], ["O", 0.689, 0.3254, 0.5724], ["O", 0.6365, 0.0568, 0.6392], ["O", 0.3111, 0.8066, 0.251], ["O", 0.2175, 0.9771, 0.109], ["Al", 0.5476, 0.1046, 0.7699], ["O", 0.5044, 0.5002, 0.1768], ["O", 0.0606, 0.946, 0.9182], ["O", 0.4982, 0.7302, 0.7852], ["O", 0.9521, 0.8943, 0.5406], ["Al", 0.1528, 0.0901, 0.3943], ["O", 0.4619, 0.9872, 0.7583], ["O", 0.2736, 0.1307, 0.4795], ["O", 0.9641, 0.7117, 0.9402], ["O", 0.5082, 0.2307, 0.4497], ["Al", 0.2119, 0.4241, 0.4093], ["Si", 0.5832, 0.9603, 0.5584], ["Si", 0.355, 0.4149, 0.6322], ["Si", 0.5644, 0.5333, 0.2969], ["O", 0.9737, 0.0199, 0.2712], ["Si", 0.6121, 0.3204, 0.4583], ["O", 0.6953, 0.5726, 0.2798], ["O", 0.8669, 0.3014, 0.7798], ["O", 0.3656, 0.601, 0.0036], ["O", 0.5767, 0.1949, 0.1761], ["Si", 0.0563, 0.721, 0.8448], ["O", 0.3352, 0.2812, 0.6358], ["Si", 0.5335, 0.0266, 0.9952], ["Al", 0.7178, 0.8947, 0.9694], ["Si", 0.7558, 0.629, 0.689], ["O", 0.8942, 0.6041, 0.3883], ["O", 0.3233, 0.4735, 0.4953], ["O", 0.7281, 0.6372, 0.8196], ["O", 0.065, 0.8135, 0.1245], ["O", 0.6744, 0.0419, 0.0396], ["O", 0.9294, 0.3175, 0.3596], ["Si", 0.9585, 0.0141, 0.9693], ["Al", 0.2085, 0.2098, 0.5888], ["O", 0.1137, 0.1964, 0.6947], ["O", 0.0105, 0.0909, 0.0659], ["O", 0.0339, 0.8112, 0.7391], ["O", 0.1543, 0.1744, 0.2563], ["O", 0.1469, 0.3077, 0.4823], ["O", 0.7053, 0.9243, 0.82], ["Si", 0.7087, 0.6241, 0.9506], ["O", 0.2008, 0.6329, 0.1423], ["O", 0.8092, 0.174, 0.2292], ["O", 0.881, 0.0621, 0.6534], ["Si", 0.2321, 0.6234, 0.0156], ["Al", 0.1492, 0.8787, 0.017], ["O", 0.7592, 0.2728, 0.0082], ["O", 0.7482, 0.767, 0.3536], ["Al", 0.4531, 0.7528, 0.2687], ["O", 0.4851, 0.4606, 0.6273], ["O", 0.5735, 0.8473, 0.6393], ["O", 0.1723, 0.5149, 0.9553], ["O", 0.1809, 0.9749, 0.3148], ["O", 0.7437, 0.9707, 0.2658], ["Al", 0.0937, 0.0446, 0.1854], ["Al", 0.7991, 0.2148, 0.8781], ["O", 0.4015, 0.0683, 0.2927], ["Si", 0.0268, 0.6287, 0.4309], ["Al", 0.1647, 0.4966, 0.8003], ["Al", 0.4153, 0.1155, 0.4401], ["Al", 0.0904, 0.3846, 0.9811], ["O", 0.4637, 0.9934, 0.5014], ["O", 0.0577, 0.0888, 0.5021], ["O", 0.6991, 0.303, 0.3582], ["Si", 0.6741, 0.8796, 0.3476], ["Al", 0.3029, 0.9556, 0.2388], ["O", 0.1839, 0.7444, 0.9391], ["O", 0.4276, 0.6801, 0.5621], ["Si", 0.825, 0.3975, 0.0516], ["O", 0.9485, 0.35, 0.6009], ["O", 0.2393, 0.384, 0.2775], ["O", 0.5524, 0.8969, 0.9574], ["O", 0.0852, 0.3711, 0.8326], ["O", 0.8389, 0.734, 0.6523], ["Al", 0.7635, 0.0421, 0.7368], ["Si", 0.8039, 0.662, 0.2961], ["O", 0.4819, 0.6255, 0.3551], ["O", 0.7455, 0.7459, 0.0028], ["O", 0.4986, 0.7151, 0.141], ["Si", 0.8127, 0.3018, 0.2908], ["O", 0.7979, 0.3871, 0.1829], ["O", 0.6778, 0.9297, 0.4705], ["Si", 0.9651, 0.781, 0.6204], ["Si", 0.8503, 0.0524, 0.3037], ["O", 0.0794, 0.4988, 0.4385], ["O", 0.4466, 0.0334, 0.0991], ["O", 0.6329, 0.6424, 0.6202], ["O", 0.5797, 0.5897, 0.982], ["O", 0.3571, 0.2392, 0.1663], ["O", 0.0812, 0.6114, 0.7794]]}, "run_times": ["r²SCAN and HSE06 on the channel's crystal in our DFT code (4 atoms): 11 s on 16 vCPUs (Intel Xeon).", "melt, quench and vibrations of the glass with PET-MAD, 6 runs (121 atoms): 1,973 to 2,787 s each on 4 vCPUs (AMD EPYC).", "r²SCAN relaxation of the glass in our DFT code, 6 runs (121 atoms): 88 to 274 s each on 16 vCPUs (AMD EPYC).", "levels of the glass in our DFT code, once with HSE06 and twice with dielectric-dependent PBE0, 6 runs (121 atoms): 221 to 248 s each on 16 vCPUs (AMD EPYC).", "melt and quench of the insulator on the channel with PET-MAD, 10 runs (298 atoms): 696 to 2,101 s each on 16 vCPUs (AMD EPYC, Intel Xeon).", "r²SCAN relaxation of the stack in our DFT code, 10 runs (388 atoms): 343 to 604 s each on 16 vCPUs (AMD EPYC, Intel Xeon)."]}